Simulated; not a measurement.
{"formula": "Ca6Au5Ge", "space_group": "Cmmm", "property": "pair of antisites", "of": {"defect": "Au and Ge on each other's sites", "charge": 0}, "method": {"name": "r²SCAN supercell, relaxed in a fixed cell", "program": "dft", "known_error": "It wasn't checked against measurement; in our tests larger cells changed it by up to 0.52 eV, and may change it by more where the two atoms aren't neighbours or leave their sites."}, "notes": ["Two nearby atoms of unlike elements, from among Au, Ca and Ge, were exchanged in a supercell of 48 atoms that repeats every 10.7 Å, and all atoms were relaxed in the fixed cell.", "An element's sites are numbered in the order in which the structure lists them.", "The values leave out spin–orbit coupling."], "values": {"energy_to_exchange_two_nearby_atoms_eV": -0.17}, "structure": {"cell": {"a": 5.063, "b": 15.185, "c": 7.349}, "sites": [["Ca", "4k", 0, 0, 0.2509], ["Ca", "8n", 0, 0.3348, 0.2522], ["Au", "2b", 0.5, 0, 0], ["Au", "4i", 0, 0.1676, 0], ["Au", "4j", 0, 0.1666, 0.5], ["Ge", "2c", 0.5, 0, 0.5]], "relaxed_in": "r²SCAN", "starting_structure": "a calculated one from the Alexandria database"}, "ground_state": {"method": "r²SCAN", "program": "dft", "energy_above_hull_meV_per_atom": 44, "magnetic_order": "none"}, "notes_on_the_results": {"notes": ["The cheapest pair that stays exchanged is Au2–Ge (5.14 Å), whose exchange takes −0.17 eV. Since that is below zero, the crystal is lower with some atoms exchanged than in this order.", "The mean distance to the atoms that were nearest to each site goes from 3.14 to 3.12 Å with Ge on Au2's site (8 Ca) and from 3.11 to 3.14 Å with Au on Ge's site (8 Ca).", "A learned potential (PET-OMat) gave DFT its first guesses, and found no other low minimum by pushing the atoms around this pair, leaving aside any in which it goes back. Also relaxed: Au1–Ge (3.67 Å), 0.15 eV higher; Au3–Ge (3.58 Å), 0.36 eV higher; Au2–Ca2 (5.95 Å), 2.81 eV higher; another Au2–Ca2 (5.95 Å), 2.84 eV higher; Ca1–Ge (6.07 Å), 3.09 eV higher; Au2–Ca1 (5.94 Å), 3.18 eV higher; another Au2–Ca1 (5.94 Å), 3.18 eV higher; a third Au2–Ca1 (5.94 Å), 3.18 eV higher; Au2–Ca2 (6.05 Å), 3.19 eV higher. Part of that comparison is only on the relaxation's coarser k-points. Ca1–Ge (3.12 Å), Au2–Ca2 (3.14 Å) and Au2–Ca1 (3.14 Å) don't count, since on relaxing one of the two atoms goes back to its own site. Au2–Ca2 (5.95 Å), which is much dearer, fails a check, so its own energy is unsure. One Au lies 5.9 Å away, about as far as the supercell reaches, yet its bond to one Ge, which is 5.1 Å from the defect, goes from 3.67 to 3.21 Å. So the distortion may be that of the defect and its copies together, and a lone one's may differ. Further pairs were relaxed only with that potential, which puts Au3–Ca2 (3.14 Å), Au3–Ca2 (3.12 Å), Au1–Ca1 (3.13 Å) and 3 more higher, though it can misrank them.", "The remaining notes are on the crystal's structure and ground state.", "The crystal's relaxation began in space group P2/m with 12 atoms in the primitive cell, and ended within 0.03 Å of the higher symmetry of space group Cmmm."]}, "run_times": {"this_property": ["The learned potential PET-OMat, relaxations of a supercell with an antisite pair, 2 runs (48 atoms): 47 s (7 defect positions) and 55 s (12 defect positions) on 16 vCPUs (Intel Xeon).", "r²SCAN relaxation in a fixed cell, 12 runs (48 atoms, 18 k-points): from 43 s (3 steps) to 3.6 min (10 steps) on 16 vCPUs, summing to 19 min.", "r²SCAN relaxation in a fixed cell, 2 runs (48 atoms, 18 k-points, 4 steps): 2.5 to 3.4 min each on 4 vCPUs (Intel Xeon 6975P-C).", "r²SCAN relaxation in a fixed cell (48 atoms, 18 k-points, 6 steps): 6 s on one H100 GPU.", "r²SCAN single point, 2 runs (12 atoms): 19 s (72 k-points) and 85 s (480 k-points) on 4 vCPUs (Intel Xeon 6975P-C).", "r²SCAN single point, 2 runs (48 atoms, 120 k-points): 8 to 9 s each on one H100 GPU.", "r²SCAN single point, 2 runs (48 atoms, 120 k-points): 96 s to 1.8 min each on 16 vCPUs (AMD EPYC).", "Together these used 7.0 vCPU-hours and 24 s of an H100.", "Its runs, timed or not, include those on the perfect crystal."]}}